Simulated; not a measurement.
{"formula": "CsZnAlF6", "space_group": "Imma", "property": "relaxed structure and formation energy", "method": {"name": "r²SCAN", "program": "dft", "known_error": "On oxides and halides in our tests, it missed measured formation enthalpies by 0.07 eV per atom and volumes by 1% on average. Its competing phases and elements may have used any of our builds. Put on one zero, their energies agreed within 0.13 meV per atom in nine of ten, but about one magnetic run in fifty ended in another state."}, "notes": ["A learned potential took the relaxation's first steps, and DFT finished it. No distortion of lower symmetry was looked for, except any that an order of spins or orbitals brings, so the crystal may be unstable against one.", "The hull is built from a list of measured and predicted phases of these elements, in the same method. Most of those were relaxed by a learned potential and then loosely by DFT, which in a few left the potential's cell as it was.", "A label such as F1 counts that element's sites, in the structure's order.", "The formation energy is relative to bcc Cs, hcp Zn, fcc Al and F₂ molecules.", "The gap of a halide in r²SCAN is typically 25 to 35% too narrow, by our tests."], "caution": "Some of these results are doubtful; see the notes after them.", "values": {"formation_energy_eV_per_atom": -3.337, "energy_above_hull_meV_per_atom": 0, "cohesive_energy_eV_per_atom": 4.56, "band_gap_eV": 5.87, "gap_is_direct": true, "least_direct_gap_eV": 5.87, "density_g_per_cm3": 4.34, "volume_Å3_per_atom": 14.43, "magnetic_order": "none", "dimensions_of_bonding": 3, "is_polar": false, "nearest_neighbours_Å": {"Al–F": 1.79, "Zn–F": 1.98, "Cs–F": 3.04}, "neighbours": {"Cs": "12 F at 3.04 to 3.56 Å [6 more F at 3.72 to 3.77 Å]", "Zn": "6 F (2 at 1.98 and 4 at 2.05 Å) [ZnF₆ octahedron, angles 87 to 93°]", "Al": "6 F (4 at 1.79 and 2 at 1.83 Å) [AlF₆ octahedron]", "F1": "2 Al at 1.83 Å (151° apart) and 1 Cs at 3.29 Å", "F2": "2 Zn at 1.98 Å (132° apart) and 3 Cs (1 at 3.04 and 2 at 3.56 Å)", "F3": "1 Al at 1.79 Å, 1 Zn at 2.05 Å (Al–F–Zn 137°) and 2 Cs at 3.11 and 3.49 Å"}, "shortest_distances_of_other_pairs_Å": {"Al–Al": 3.54, "Zn–Al": 3.58, "Zn–Zn": 3.62}, "lowest_mixture_of_other_formulas": [{"formula": "CsAlF4", "space_group": "P-62m", "share_of_atoms": 0.667, "formation_energy_eV_per_atom": -3.653, "structure_is_from": "the Materials Project"}, {"formula": "ZnF2", "space_group": "P4_2/mnm", "share_of_atoms": 0.333, "formation_energy_eV_per_atom": -2.591, "structure_is_from": "the Materials Project"}], "energy_above_that_mixture_meV_per_atom": -38}, "structure": {"cell": {"a": 7.079, "b": 7.234, "c": 10.142}, "sites": [["Cs", "4e", 0, 0.25, 0.6202], ["Zn", "4a", 0, 0, 0], ["Al", "4c", 0.25, 0.25, 0.25], ["F", "4e", 0, 0.25, 0.2955], ["F", "4e", 0, 0.25, 0.9201], ["F", "16j", 0.2102, 0.0738, 0.1287]], "relaxed_in": "r²SCAN", "before_relaxation": {"source": "a calculated one from the Alexandria database", "space_group": "Imma", "cell": {"a": 7.192, "b": 7.348, "c": 10.317}, "sites": [["Cs", "4e", 0, 0.25, 0.6205], ["Zn", "4a", 0, 0, 0], ["Al", "4c", 0.25, 0.25, 0.25], ["F", "4e", 0, 0.25, 0.294], ["F", "4e", 0, 0.25, 0.9192], ["F", "16j", 0.2119, 0.0741, 0.129]]}}, "notes_on_the_results": {"notes": ["Through its 6 F, Zn shares corners with 2 Zn (Zn–F–Zn 132°) and 4 Al. Through its 6 F, Al shares corners with 4 Zn and 2 Al (Al–F–Al 151°). That count leaves out Cs.", "Another structure of this formula, one from the Materials Project in space group Pnma, lies 1 meV per atom below the crystal, which counts as a tie, and has nearly the same volume.", "No moments survive from a start with parallel spins.", "The band gap is direct, at Γ."]}, "run_times": {"relaxation_and_ground_state": ["The learned potential PET-MAD, first guess at the structure, which DFT may not use (18 atoms): 16 s on 4 vCPUs (AMD EPYC).", "r²SCAN single point, 2 runs (18 atoms): 20 s (48 k-points, spin-polarised) and 21 s (144 k-points) on 4 vCPUs (Intel Xeon).", "r²SCAN relaxation (18 atoms, 48 k-points, 5 steps): 8 s on 16 vCPUs (AMD EPYC).", "r²SCAN single point with band energies (18 atoms, 48 k-points, bands at 54 k-points): 6 s on 16 vCPUs (AMD EPYC).", "r²SCAN single point with band energies (18 atoms, 48 k-points, bands at 4 k-points): 12 s on 4 vCPUs (Intel Xeon).", "Together these used 8.3 vCPU-minutes."]}}